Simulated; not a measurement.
{"material": "amorphous Al₀.₈Nd₀.₂O₁.₅ on 4H-SiC", "family": "amorphous insulators on GaN and silicon carbide", "design": {"channel": "4H-SiC", "host": "Al", "guest": "Nd", "share": 0.2, "nitrogen": 0}, "what": "one periodic stack of amorphous Al₀.₈Nd₀.₂O₁.₅ and 4H-SiC(0001), with two interfaces", "formula": "Al35Nd9C120H24O78Si120", "method": "Quenched from the melt with the learned potential PET-MAD, and partly relaxed in r²SCAN (our DFT code) with the channel's inner planes held. The barriers use this stack's line-up, HSE06 edges for the channel, and dielectric-dependent PBE0 edges for the vibrating glass. The channel is two mirrored halves, whose backs are capped with hydrogen and face each other across a gap.", "check_against_measurements": {"summary": "Barriers for holes were compared with 18 photoemission values from three groups, mostly of simple oxides on GaN. A change of insulator within one group's values was 0.63 eV off, against 1.03 eV for predicting no change, but among the metal oxides alone it was hardly better than predicting no change. Barriers for electrons failed the same check (1.6 eV off, no better than no change), and oxynitrides, the interface's own dipole and the other properties are unchecked.", "properties": {"barrier for holes": {"bar": "missed, with an error in a change of 0.63 eV, where 0.5 was allowed and predicting no change gives 1.03", "least_change_taken_as_resolved": "0.65 eV"}}, "failed": {"barrier for electrons": "an error in a change of 1.63 eV, against a bar of 0.50 and 1.60 for predicting no change"}}, "known_limit": "Against 12 measured cases on GaN and SiC, ten of this method's conduction edges were within about 0.8 eV, as often high as low. MgO's was about 3 eV too low, and that of an oxide of Al and Ti 1.5 eV too high. So a change in the barrier for electrons between insulators was no better than predicting none. Where our DFT code holds a lanthanide's 4f shell in the core, it uses pslibrary's PAW files with an added f projector. That projector was set by agreement with VASP, so a repeat in VASP isn't wholly independent.", "caveats": ["The learned potential treated Nd as La. DFT has Nd with its 4f shell in the core, so the edges leave out any 4f levels.", "By our own rule, a cell is partly crystallised if its cations' strongest Bragg peak is over half a perfect crystal's. Glassy ones have 0.15 to 0.4 of it, and some lie between.", "The hybrid's gaps of these glasses can miss those of real films by about 2 eV either way. Silica's is 9.9 eV against a measured 8.9 (Afanas'ev and Stesmans, 2000), and MgO's barriers on GaN are 2.3 eV for holes and 0.1 for electrons, against a measured 1.2 and 2.8 (Supardan and colleagues, 2019)."], "against_photoemission": "This very pair wasn't compared. In the check's Al₂O₃ on 4H-SiC, the insulator's conduction edge over the channel's valence edge is 0.82 eV below one group's measured value, and the barrier for holes is 0.71 eV above one group's measured value. This design may miss by another amount.", "quench_ps": 14.1, "partly_crystallised": false, "strongest_bragg_peak_of_the_cations": 0.194, "barriers_ev": {"electrons": 0.829, "holes": 2.757}, "r2scan_gap_at_one_k_point_ev": 2.901, "largest_force_left_ev_angstrom": 0.069, "structure_from_learned_potential": {"lattice_angstrom": [[9.228, 5.328, 0.0], [-9.228, 5.328, 0.0], [0.0, 0.0, 45.809]], "sites_fractional": [["Si", 0.9962, 0.4986, 0.5991], ["Si", 0.1658, 0.8306, 0.5975], ["Si", 0.0022, 0.0022, 0.596], ["Si", 0.1674, 0.3346, 0.5954], ["Si", 0.3283, 0.6651, 0.5986], ["Si", 0.3287, 0.1596, 0.5991], ["Si", 0.495, 0.4992, 0.5999], ["Si", 0.6745, 0.8326, 0.5997], ["Si", 0.5009, 0.0015, 0.5997], ["Si", 0.665, 0.3298, 0.5991], ["Si", 0.8281, 0.6588, 0.5993], ["Si", 0.8343, 0.1661, 0.5972], ["C", 0.1636, 0.6643, 0.5845], ["C", 0.333, 0.9965, 0.5842], ["C", 0.168, 0.1679, 0.5831], ["C", 0.3326, 0.5018, 0.5841], ["C", 0.5016, 0.8321, 0.5872], ["C", 0.4974, 0.3312, 0.5866], ["C", 0.6646, 0.6625, 0.5853], ["C", 0.8342, 0.9996, 0.5837], ["C", 0.6666, 0.1657, 0.5848], ["C", 0.8301, 0.4968, 0.5847], ["C", 0.9966, 0.8299, 0.5856], ["C", 0.9999, 0.3346, 0.584], ["Si", 0.1662, 0.6662, 0.5433], ["Si", 0.3336, 0.9995, 0.5434], ["Si", 0.1672, 0.167, 0.5426], ["Si", 0.3335, 0.5007, 0.543], ["Si", 0.5004, 0.8332, 0.5444], ["Si", 0.4996, 0.3331, 0.5443], ["Si", 0.6662, 0.6656, 0.5438], ["Si", 0.8331, 0.9997, 0.5429], ["Si", 0.6663, 0.1665, 0.5435], ["Si", 0.8325, 0.4994, 0.5435], ["Si", 0.9989, 0.8323, 0.5435], ["Si", 0.9998, 0.3338, 0.543], ["C", 0.1667, 0.5, 0.5296], ["C", 0.3333, 0.8333, 0.5296], ["C", 0.1667, 1.0, 0.5296], ["C", 0.3333, 0.3333, 0.5296], ["C", 0.5, 0.6667, 0.5296], ["C", 0.5, 0.1667, 0.5296], ["C", 0.6667, 0.5, 0.5296], ["C", 0.8333, 0.8333, 0.5296], ["C", 0.6667, 1.0, 0.5296], ["C", 0.8333, 0.3333, 0.5296], ["C", 0.0, 0.6667, 0.5296], ["C", 0.0, 0.1667, 0.5296], ["Si", 0.1667, 0.5, 0.4883], ["Si", 0.3333, 0.8333, 0.4883], ["Si", 0.1667, 1.0, 0.4883], ["Si", 0.3333, 0.3333, 0.4883], ["Si", 0.5, 0.6667, 0.4883], ["Si", 0.5, 0.1667, 0.4883], ["Si", 0.6667, 0.5, 0.4883], ["Si", 0.8333, 0.8333, 0.4883], ["Si", 0.6667, 1.0, 0.4883], ["Si", 0.8333, 0.3333, 0.4883], ["Si", 0.0, 0.6667, 0.4883], ["Si", 0.0, 0.1667, 0.4883], ["C", 0.1667, 0.6667, 0.4745], ["C", 0.3333, 0.0, 0.4745], ["C", 0.1667, 0.1667, 0.4745], ["C", 0.3333, 0.5, 0.4745], ["C", 0.5, 0.8333, 0.4745], ["C", 0.5, 0.3333, 0.4745], ["C", 0.6667, 0.6667, 0.4745], ["C", 0.8333, 0.0, 0.4745], ["C", 0.6667, 0.1667, 0.4745], ["C", 0.8333, 0.5, 0.4745], ["C", 0.0, 0.8333, 0.4745], ["C", 0.0, 0.3333, 0.4745], ["Si", 0.1667, 0.6667, 0.4333], ["Si", 0.3333, 0.0, 0.4333], ["Si", 0.1667, 0.1667, 0.4333], ["Si", 0.3333, 0.5, 0.4333], ["Si", 0.5, 0.8333, 0.4333], ["Si", 0.5, 0.3333, 0.4333], ["Si", 0.6667, 0.6667, 0.4333], ["Si", 0.8333, 0.0, 0.4333], ["Si", 0.6667, 0.1667, 0.4333], ["Si", 0.8333, 0.5, 0.4333], ["Si", 0.0, 0.8333, 0.4333], ["Si", 0.0, 0.3333, 0.4333], ["C", 1.0, 0.5, 0.4197], ["C", 0.1667, 0.8333, 0.4197], ["C", 0.0, 0.0, 0.4197], ["C", 0.1667, 0.3333, 0.4197], ["C", 0.3333, 0.6667, 0.4197], ["C", 0.3333, 0.1667, 0.4197], ["C", 0.5, 0.5, 0.4197], ["C", 0.6667, 0.8333, 0.4197], ["C", 0.5, 1.0, 0.4197], ["C", 0.6667, 0.3333, 0.4197], ["C", 0.8333, 0.6667, 0.4197], ["C", 0.8333, 0.1667, 0.4197], ["Si", 1.0, 0.5, 0.3784], ["Si", 0.1667, 0.8333, 0.3784], ["Si", 0.0, 0.0, 0.3784], ["Si", 0.1667, 0.3333, 0.3784], ["Si", 0.3333, 0.6667, 0.3784], ["Si", 0.3333, 0.1667, 0.3784], ["Si", 0.5, 0.5, 0.3784], ["Si", 0.6667, 0.8333, 0.3784], ["Si", 0.5, 1.0, 0.3784], ["Si", 0.6667, 0.3333, 0.3784], ["Si", 0.8333, 0.6667, 0.3784], ["Si", 0.8333, 0.1667, 0.3784], ["C", 0.1667, 0.6667, 0.3646], ["C", 0.3333, 0.0, 0.3646], ["C", 0.1667, 0.1667, 0.3646], ["C", 0.3333, 0.5, 0.3646], ["C", 0.5, 0.8333, 0.3646], ["C", 0.5, 0.3333, 0.3646], ["C", 0.6667, 0.6667, 0.3646], ["C", 0.8333, 0.0, 0.3646], ["C", 0.6667, 0.1667, 0.3646], ["C", 0.8333, 0.5, 0.3646], ["C", 0.0, 0.8333, 0.3646], ["C", 0.0, 0.3333, 0.3646], ["H", 0.1667, 0.6667, 0.3412], ["H", 0.3333, 0.0, 0.3412], ["H", 0.1667, 0.1667, 0.3412], ["H", 0.3333, 0.5, 0.3412], ["H", 0.5, 0.8333, 0.3412], ["H", 0.5, 0.3333, 0.3412], ["H", 0.6667, 0.6667, 0.3412], ["H", 0.8333, 0.0, 0.3412], ["H", 0.6667, 0.1667, 0.3412], ["H", 0.8333, 0.5, 0.3412], ["H", 0.0, 0.8333, 0.3412], ["H", 0.0, 0.3333, 0.3412], ["Si", 0.0014, 0.5052, 0.9978], ["Si", 0.1699, 0.8388, 0.0011], ["Si", 0.0017, 0.007, 0.0006], ["Si", 0.169, 0.3389, 0.9991], ["Si", 0.3332, 0.6706, 0.0002], ["Si", 0.3342, 0.1716, 0.9997], ["Si", 0.4992, 0.5081, 0.9982], ["Si", 0.67, 0.8432, 0.9993], ["Si", 0.5034, 0.0065, 0.0013], ["Si", 0.6686, 0.3399, 0.0013], ["Si", 0.8389, 0.6748, 0.0003], ["Si", 0.8358, 0.1755, 0.0014], ["C", 0.1672, 0.6706, 0.0133], ["C", 0.3364, 0.0052, 0.0138], ["C", 0.1689, 0.1723, 0.0133], ["C", 0.335, 0.5054, 0.0138], ["C", 0.5015, 0.8381, 0.0131], ["C", 0.5005, 0.3408, 0.013], ["C", 0.6687, 0.6732, 0.0119], ["C", 0.8347, 0.0061, 0.0139], ["C", 0.6673, 0.1722, 0.015], ["C", 0.836, 0.506, 0.0132], ["C", 0.0035, 0.8396, 0.0146], ["C", 0.0032, 0.3404, 0.0132], ["Si", 0.1663, 0.6666, 0.0548], ["Si", 0.3339, 0.0009, 0.0552], ["Si", 0.1671, 0.1679, 0.0547], ["Si", 0.3336, 0.5006, 0.0548], ["Si", 0.5003, 0.834, 0.055], ["Si", 0.4997, 0.335, 0.0547], ["Si", 0.6667, 0.6676, 0.0544], ["Si", 0.8335, 0.0008, 0.0551], ["Si", 0.6665, 0.1674, 0.0557], ["Si", 0.8342, 0.5011, 0.0548], ["Si", 0.0006, 0.8342, 0.0554], ["Si", 0.0009, 0.335, 0.0546], ["C", 0.1667, 0.5, 0.0686], ["C", 0.3333, 0.8333, 0.0686], ["C", 0.1667, 1.0, 0.0686], ["C", 0.3333, 0.3333, 0.0686], ["C", 0.5, 0.6667, 0.0686], ["C", 0.5, 0.1667, 0.0686], ["C", 0.6667, 0.5, 0.0686], ["C", 0.8333, 0.8333, 0.0686], ["C", 0.6667, 1.0, 0.0686], ["C", 0.8333, 0.3333, 0.0686], ["C", 0.0, 0.6667, 0.0686], ["C", 0.0, 0.1667, 0.0686], ["Si", 0.1667, 0.5, 0.1099], ["Si", 0.3333, 0.8333, 0.1099], ["Si", 0.1667, 1.0, 0.1099], ["Si", 0.3333, 0.3333, 0.1099], ["Si", 0.5, 0.6667, 0.1099], ["Si", 0.5, 0.1667, 0.1099], ["Si", 0.6667, 0.5, 0.1099], ["Si", 0.8333, 0.8333, 0.1099], ["Si", 0.6667, 1.0, 0.1099], ["Si", 0.8333, 0.3333, 0.1099], ["Si", 0.0, 0.6667, 0.1099], ["Si", 0.0, 0.1667, 0.1099], ["C", 0.1667, 0.6667, 0.1237], ["C", 0.3333, 0.0, 0.1237], ["C", 0.1667, 0.1667, 0.1237], ["C", 0.3333, 0.5, 0.1237], ["C", 0.5, 0.8333, 0.1237], ["C", 0.5, 0.3333, 0.1237], ["C", 0.6667, 0.6667, 0.1237], ["C", 0.8333, 0.0, 0.1237], ["C", 0.6667, 0.1667, 0.1237], ["C", 0.8333, 0.5, 0.1237], ["C", 0.0, 0.8333, 0.1237], ["C", 0.0, 0.3333, 0.1237], ["Si", 0.1667, 0.6667, 0.1649], ["Si", 0.3333, 0.0, 0.1649], ["Si", 0.1667, 0.1667, 0.1649], ["Si", 0.3333, 0.5, 0.1649], ["Si", 0.5, 0.8333, 0.1649], ["Si", 0.5, 0.3333, 0.1649], ["Si", 0.6667, 0.6667, 0.1649], ["Si", 0.8333, 0.0, 0.1649], ["Si", 0.6667, 0.1667, 0.1649], ["Si", 0.8333, 0.5, 0.1649], ["Si", 0.0, 0.8333, 0.1649], ["Si", 0.0, 0.3333, 0.1649], ["C", 1.0, 0.5, 0.1785], ["C", 0.1667, 0.8333, 0.1785], ["C", 0.0, 0.0, 0.1785], ["C", 0.1667, 0.3333, 0.1785], ["C", 0.3333, 0.6667, 0.1785], ["C", 0.3333, 0.1667, 0.1785], ["C", 0.5, 0.5, 0.1785], ["C", 0.6667, 0.8333, 0.1785], ["C", 0.5, 1.0, 0.1785], ["C", 0.6667, 0.3333, 0.1785], ["C", 0.8333, 0.6667, 0.1785], ["C", 0.8333, 0.1667, 0.1785], ["Si", 1.0, 0.5, 0.2199], ["Si", 0.1667, 0.8333, 0.2199], ["Si", 0.0, 0.0, 0.2199], ["Si", 0.1667, 0.3333, 0.2199], ["Si", 0.3333, 0.6667, 0.2199], ["Si", 0.3333, 0.1667, 0.2199], ["Si", 0.5, 0.5, 0.2199], ["Si", 0.6667, 0.8333, 0.2199], ["Si", 0.5, 1.0, 0.2199], ["Si", 0.6667, 0.3333, 0.2199], ["Si", 0.8333, 0.6667, 0.2199], ["Si", 0.8333, 0.1667, 0.2199], ["C", 0.1667, 0.6667, 0.2336], ["C", 0.3333, 0.0, 0.2336], ["C", 0.1667, 0.1667, 0.2336], ["C", 0.3333, 0.5, 0.2336], ["C", 0.5, 0.8333, 0.2336], ["C", 0.5, 0.3333, 0.2336], ["C", 0.6667, 0.6667, 0.2336], ["C", 0.8333, 0.0, 0.2336], ["C", 0.6667, 0.1667, 0.2336], ["C", 0.8333, 0.5, 0.2336], ["C", 0.0, 0.8333, 0.2336], ["C", 0.0, 0.3333, 0.2336], ["H", 0.1667, 0.6667, 0.257], ["H", 0.3333, 0.0, 0.257], ["H", 0.1667, 0.1667, 0.257], ["H", 0.3333, 0.5, 0.257], ["H", 0.5, 0.8333, 0.257], ["H", 0.5, 0.3333, 0.257], ["H", 0.6667, 0.6667, 0.257], ["H", 0.8333, 0.0, 0.257], ["H", 0.6667, 0.1667, 0.257], ["H", 0.8333, 0.5, 0.257], ["H", 0.0, 0.8333, 0.257], ["H", 0.0, 0.3333, 0.257], ["O", 0.5326, 0.7304, 0.8501], ["O", 0.5191, 0.5684, 0.8954], ["O", 0.8543, 0.9575, 0.7237], ["O", 0.2728, 0.937, 0.6793], ["Nd", 0.2755, 0.3852, 0.7428], ["O", 0.8018, 0.8299, 0.8743], ["Al", 0.2635, 0.7857, 0.6618], ["Al", 0.1631, 0.9867, 0.6553], ["O", 0.8003, 0.304, 0.6793], ["O", 0.4374, 0.298, 0.876], ["O", 0.4654, 0.8085, 0.9042], ["O", 0.8545, 0.1687, 0.6325], ["O", 0.5567, 0.1973, 0.9149], ["O", 0.7719, 0.7939, 0.8104], ["Al", 0.6446, 0.4592, 0.7582], ["O", 0.7449, 0.1002, 0.9138], ["Al", 0.2622, 0.6192, 0.7032], ["Al", 0.5781, 0.8432, 0.6931], ["O", 0.6762, 0.3266, 0.6355], ["O", 0.8392, 0.5435, 0.6926], ["O", 0.9965, 0.8387, 0.9139], ["O", 0.9766, 0.1519, 0.6827], ["O", 0.4637, 0.9451, 0.7491], ["Al", 0.9914, 0.922, 0.8812], ["Nd", 0.8352, 0.3707, 0.9257], ["O", 0.4664, 0.3997, 0.7688], ["O", 0.3532, 0.8668, 0.832], ["Al", 0.4594, 0.1453, 0.8828], ["Al", 0.0187, 0.0256, 0.7011], ["Nd", 0.8936, 0.3499, 0.7824], ["O", 0.5668, 0.7795, 0.731], ["O", 0.2736, 0.473, 0.6885], ["O", 0.1293, 0.6563, 0.6901], ["Al", 0.3159, 0.4941, 0.6512], ["O", 0.9726, 0.8726, 0.6766], ["O", 0.6603, 0.3286, 0.9654], ["Al", 0.011, 0.1755, 0.6459], ["O", 0.9953, 0.5068, 0.9623], ["O", 0.7126, 0.8361, 0.6341], ["Al", 0.158, 0.9966, 0.7518], ["Nd", 0.499, 0.33, 0.818], ["O", 0.5177, 0.0211, 0.9636], ["O", 0.0356, 0.1024, 0.8856], ["O", 0.8057, 0.0619, 0.7748], ["O", 0.1669, 0.8446, 0.9648], ["O", 0.6636, 0.9994, 0.8251], ["O", 0.2814, 0.616, 0.7403], ["Al", 0.6073, 0.1569, 0.6614], ["O", 0.737, 0.4683, 0.7908], ["O", 0.3288, 0.6642, 0.9642], ["O", 0.671, 0.8643, 0.9629], ["O", 0.5177, 0.1395, 0.7928], ["Al", 0.683, 0.0242, 0.9475], ["O", 0.0967, 0.1141, 0.7377], ["Al", 0.021, 0.8593, 0.9509], ["O", 0.0674, 0.3029, 0.7666], ["Al", 0.2182, 0.8609, 0.8573], ["Al", 0.5947, 0.4658, 0.8823], ["O", 0.0883, 0.9163, 0.8481], ["O", 0.9873, 0.3615, 0.869], ["O", 0.4702, 0.5057, 0.635], ["Al", 0.3477, 0.1001, 0.6983], ["O", 0.9495, 0.0718, 0.8264], ["O", 0.304, 0.1316, 0.6335], ["O", 0.8596, 0.6978, 0.9645], ["Al", 0.8331, 0.4725, 0.656], ["O", 0.1231, 0.6879, 0.8731], ["Nd", 0.7105, 0.7081, 0.9261], ["O", 0.9819, 0.4999, 0.6343], ["O", 0.1148, 0.972, 0.7889], ["O", 0.2733, 0.5256, 0.9108], ["O", 0.4892, 0.5248, 0.9619], ["O", 0.6795, 0.747, 0.6876], ["O", 0.9351, 0.5169, 0.7414], ["O", 0.0555, 0.8184, 0.7376], ["O", 0.3478, 0.1652, 0.9642], ["O", 0.1993, 0.1187, 0.6862], ["Al", 0.5208, 0.0338, 0.8223], ["O", 0.1834, 0.3526, 0.9638], ["Al", 0.5016, 0.1186, 0.7541], ["Nd", 0.2115, 0.3196, 0.8739], ["O", 0.1633, 0.8279, 0.6336], ["Al", 0.6923, 0.7219, 0.8448], ["Al", 0.7991, 0.7734, 0.6584], ["O", 0.0193, 0.547, 0.8161], ["Al", 0.8257, 0.1625, 0.6929], ["O", 0.3018, 0.6471, 0.635], ["Al", 0.5038, 0.1797, 0.9501], ["Al", 0.4352, 0.7744, 0.7557], ["Al", 0.3951, 0.7189, 0.8265], ["Al", 0.7246, 0.77, 0.726], ["O", 0.5076, 0.0168, 0.635], ["O", 0.0217, 0.0243, 0.6321], ["O", 0.252, 0.2249, 0.8291], ["Al", 1.0, 0.6635, 0.7144], ["O", 0.649, 0.3044, 0.7418], ["O", 0.3075, 0.9739, 0.887], ["Nd", 0.8143, 0.0989, 0.8685], ["O", 0.2706, 0.5713, 0.8506], ["O", 0.6536, 0.5411, 0.8472], ["O", 0.4339, 0.7167, 0.7909], ["Nd", 0.2559, 0.7652, 0.9218], ["Al", 0.1042, 0.0559, 0.8214], ["Al", 0.0805, 0.5332, 0.8513], ["O", 0.6562, 0.0254, 0.6832], ["O", 0.3986, 0.7671, 0.6833], ["Al", 0.4217, 0.6541, 0.8836], ["O", 0.3387, 0.1032, 0.7382], ["O", 0.8593, 0.2323, 0.7282], ["Al", 0.9346, 0.128, 0.7479], ["O", 0.741, 0.6408, 0.746], ["O", 0.0012, 0.9979, 0.9652], ["O", 0.523, 0.2024, 0.6883], ["O", 0.7334, 0.5079, 0.9071], ["O", 0.5559, 0.1571, 0.8509], ["Al", 0.3205, 0.5078, 0.9472], ["Nd", 0.9284, 0.7019, 0.7885], ["Al", 0.802, 0.3778, 0.7162], ["O", 0.8209, 0.1753, 0.9661], ["O", 0.8178, 0.6396, 0.6363], ["O", 0.1668, 0.3356, 0.6328], ["Al", 0.7891, 0.9682, 0.8058]]}, "structure_after_r2scan": {"lattice_angstrom": [[9.228, 5.328, 0.0], [-9.228, 5.328, 0.0], [0.0, 0.0, 45.809]], "sites_fractional": [["Si", 0.9955, 0.4968, 0.5992], ["Si", 0.1653, 0.8287, 0.5977], ["Si", 0.0012, 0.0002, 0.5962], ["Si", 0.1661, 0.3324, 0.5957], ["Si", 0.3272, 0.6629, 0.5988], ["Si", 0.3273, 0.1571, 0.5994], ["Si", 0.4939, 0.4973, 0.6001], ["Si", 0.6733, 0.8307, 0.5998], ["Si", 0.5004, 1.0, 0.5996], ["Si", 0.6641, 0.3281, 0.5991], ["Si", 0.8274, 0.6573, 0.5993], ["Si", 0.8337, 0.1641, 0.5973], ["C", 0.1631, 0.6627, 0.5846], ["C", 0.3324, 0.995, 0.5843], ["C", 0.1672, 0.1662, 0.5834], ["C", 0.3314, 0.4997, 0.5843], ["C", 0.5007, 0.8303, 0.5874], ["C", 0.4963, 0.3294, 0.5869], ["C", 0.6636, 0.6607, 0.5854], ["C", 0.8331, 0.9977, 0.5837], ["C", 0.6663, 0.1644, 0.5848], ["C", 0.8295, 0.4953, 0.5848], ["C", 0.9964, 0.8286, 0.5857], ["C", 0.9992, 0.333, 0.5842], ["Si", 0.1661, 0.6659, 0.5434], ["Si", 0.3335, 0.9992, 0.5435], ["Si", 0.1671, 0.1668, 0.5428], ["Si", 0.3332, 0.5003, 0.5432], ["Si", 0.5001, 0.8327, 0.5444], ["Si", 0.4993, 0.3327, 0.5444], ["Si", 0.6659, 0.6651, 0.5439], ["Si", 0.833, 0.9994, 0.543], ["Si", 0.6664, 0.1663, 0.5435], ["Si", 0.8323, 0.4991, 0.5435], ["Si", 0.9989, 0.8321, 0.5436], ["Si", 0.9997, 0.3337, 0.5431], ["C", 0.1667, 0.5, 0.5296], ["C", 0.3333, 0.8333, 0.5296], ["C", 0.1667, 1.0, 0.5296], ["C", 0.3333, 0.3333, 0.5296], ["C", 0.5, 0.6667, 0.5296], ["C", 0.5, 0.1667, 0.5296], ["C", 0.6667, 0.5, 0.5296], ["C", 0.8333, 0.8333, 0.5296], ["C", 0.6667, 1.0, 0.5296], ["C", 0.8333, 0.3333, 0.5296], ["C", 0.0, 0.6667, 0.5296], ["C", 0.0, 0.1667, 0.5296], ["Si", 0.1667, 0.5, 0.4883], ["Si", 0.3333, 0.8333, 0.4883], ["Si", 0.1667, 1.0, 0.4883], ["Si", 0.3333, 0.3333, 0.4883], ["Si", 0.5, 0.6667, 0.4883], ["Si", 0.5, 0.1667, 0.4883], ["Si", 0.6667, 0.5, 0.4883], ["Si", 0.8333, 0.8333, 0.4883], ["Si", 0.6667, 1.0, 0.4883], ["Si", 0.8333, 0.3333, 0.4883], ["Si", 0.0, 0.6667, 0.4883], ["Si", 0.0, 0.1667, 0.4883], ["C", 0.1667, 0.6667, 0.4745], ["C", 0.3333, 0.0, 0.4745], ["C", 0.1667, 0.1667, 0.4745], ["C", 0.3333, 0.5, 0.4745], ["C", 0.5, 0.8333, 0.4745], ["C", 0.5, 0.3333, 0.4745], ["C", 0.6667, 0.6667, 0.4745], ["C", 0.8333, 0.0, 0.4745], ["C", 0.6667, 0.1667, 0.4745], ["C", 0.8333, 0.5, 0.4745], ["C", 0.0, 0.8333, 0.4745], ["C", 0.0, 0.3333, 0.4745], ["Si", 0.1667, 0.6667, 0.4333], ["Si", 0.3333, 0.0, 0.4333], ["Si", 0.1667, 0.1667, 0.4333], ["Si", 0.3333, 0.5, 0.4333], ["Si", 0.5, 0.8333, 0.4333], ["Si", 0.5, 0.3333, 0.4333], ["Si", 0.6667, 0.6667, 0.4333], ["Si", 0.8333, 0.0, 0.4333], ["Si", 0.6667, 0.1667, 0.4333], ["Si", 0.8333, 0.5, 0.4333], ["Si", 0.0, 0.8333, 0.4333], ["Si", 0.0, 0.3333, 0.4333], ["C", 1.0, 0.5, 0.4197], ["C", 0.1667, 0.8333, 0.4197], ["C", 0.0, 0.0, 0.4197], ["C", 0.1667, 0.3333, 0.4197], ["C", 0.3333, 0.6667, 0.4197], ["C", 0.3333, 0.1667, 0.4197], ["C", 0.5, 0.5, 0.4197], ["C", 0.6667, 0.8333, 0.4197], ["C", 0.5, 1.0, 0.4197], ["C", 0.6667, 0.3333, 0.4197], ["C", 0.8333, 0.6667, 0.4197], ["C", 0.8333, 0.1667, 0.4197], ["Si", 1.0, 0.5, 0.3784], ["Si", 0.1667, 0.8333, 0.3784], ["Si", 0.0, 0.0, 0.3784], ["Si", 0.1667, 0.3333, 0.3784], ["Si", 0.3333, 0.6667, 0.3784], ["Si", 0.3333, 0.1667, 0.3784], ["Si", 0.5, 0.5, 0.3784], ["Si", 0.6667, 0.8333, 0.3784], ["Si", 0.5, 1.0, 0.3784], ["Si", 0.6667, 0.3333, 0.3784], ["Si", 0.8333, 0.6667, 0.3784], ["Si", 0.8333, 0.1667, 0.3784], ["C", 0.1667, 0.6667, 0.3646], ["C", 0.3333, 0.0, 0.3646], ["C", 0.1667, 0.1667, 0.3646], ["C", 0.3333, 0.5, 0.3646], ["C", 0.5, 0.8333, 0.3646], ["C", 0.5, 0.3333, 0.3646], ["C", 0.6667, 0.6667, 0.3646], ["C", 0.8333, 0.0, 0.3646], ["C", 0.6667, 0.1667, 0.3646], ["C", 0.8333, 0.5, 0.3646], ["C", 0.0, 0.8333, 0.3646], ["C", 0.0, 0.3333, 0.3646], ["H", 0.1667, 0.6667, 0.3412], ["H", 0.3333, 0.0, 0.3412], ["H", 0.1667, 0.1667, 0.3412], ["H", 0.3333, 0.5, 0.3412], ["H", 0.5, 0.8333, 0.3412], ["H", 0.5, 0.3333, 0.3412], ["H", 0.6667, 0.6667, 0.3412], ["H", 0.8333, 0.0, 0.3412], ["H", 0.6667, 0.1667, 0.3412], ["H", 0.8333, 0.5, 0.3412], ["H", 0.0, 0.8333, 0.3412], ["H", 0.0, 0.3333, 0.3412], ["Si", 0.0001, 0.5004, 0.997], ["Si", 0.1709, 0.8355, 0.0013], ["Si", 0.0018, 0.0051, 0.0006], ["Si", 0.1684, 0.3363, 0.9985], ["Si", 0.3327, 0.6678, 0.0005], ["Si", 0.3331, 0.1688, 0.9999], ["Si", 0.5001, 0.5052, 0.9986], ["Si", 0.6707, 0.8387, 0.9986], ["Si", 0.5018, 0.0018, 0.0008], ["Si", 0.6667, 0.3357, 0.0013], ["Si", 0.8403, 0.6719, 0.0009], ["Si", 0.8292, 0.1665, 0.9992], ["C", 0.166, 0.6667, 0.0131], ["C", 0.3357, 0.0022, 0.0139], ["C", 0.1684, 0.1706, 0.0133], ["C", 0.3344, 0.5027, 0.0138], ["C", 0.5018, 0.835, 0.0128], ["C", 0.4999, 0.338, 0.0132], ["C", 0.6697, 0.6704, 0.0121], ["C", 0.834, 0.0027, 0.0135], ["C", 0.6656, 0.1683, 0.0146], ["C", 0.8353, 0.5022, 0.013], ["C", 0.0048, 0.8379, 0.0146], ["C", 0.9995, 0.3339, 0.0119], ["Si", 0.1659, 0.6658, 0.0547], ["Si", 0.3339, 0.0004, 0.0551], ["Si", 0.167, 0.1677, 0.0547], ["Si", 0.3334, 0.5, 0.0548], ["Si", 0.5006, 0.8337, 0.0547], ["Si", 0.4995, 0.3344, 0.0547], ["Si", 0.6669, 0.6672, 0.0544], ["Si", 0.8333, 0.0005, 0.0547], ["Si", 0.6664, 0.1667, 0.0553], ["Si", 0.834, 0.5001, 0.0546], ["Si", 0.001, 0.8342, 0.0553], ["Si", 0.9998, 0.3334, 0.0539], ["C", 0.1667, 0.5, 0.0686], ["C", 0.3333, 0.8333, 0.0686], ["C", 0.1667, 1.0, 0.0686], ["C", 0.3333, 0.3333, 0.0686], ["C", 0.5, 0.6667, 0.0686], ["C", 0.5, 0.1667, 0.0686], ["C", 0.6667, 0.5, 0.0686], ["C", 0.8333, 0.8333, 0.0686], ["C", 0.6667, 1.0, 0.0686], ["C", 0.8333, 0.3333, 0.0686], ["C", 0.0, 0.6667, 0.0686], ["C", 0.0, 0.1667, 0.0686], ["Si", 0.1667, 0.5, 0.1099], ["Si", 0.3333, 0.8333, 0.1099], ["Si", 0.1667, 1.0, 0.1099], ["Si", 0.3333, 0.3333, 0.1099], ["Si", 0.5, 0.6667, 0.1099], ["Si", 0.5, 0.1667, 0.1099], ["Si", 0.6667, 0.5, 0.1099], ["Si", 0.8333, 0.8333, 0.1099], ["Si", 0.6667, 1.0, 0.1099], ["Si", 0.8333, 0.3333, 0.1099], ["Si", 0.0, 0.6667, 0.1099], ["Si", 0.0, 0.1667, 0.1099], ["C", 0.1667, 0.6667, 0.1237], ["C", 0.3333, 0.0, 0.1237], ["C", 0.1667, 0.1667, 0.1237], ["C", 0.3333, 0.5, 0.1237], ["C", 0.5, 0.8333, 0.1237], ["C", 0.5, 0.3333, 0.1237], ["C", 0.6667, 0.6667, 0.1237], ["C", 0.8333, 0.0, 0.1237], ["C", 0.6667, 0.1667, 0.1237], ["C", 0.8333, 0.5, 0.1237], ["C", 0.0, 0.8333, 0.1237], ["C", 0.0, 0.3333, 0.1237], ["Si", 0.1667, 0.6667, 0.1649], ["Si", 0.3333, 0.0, 0.1649], ["Si", 0.1667, 0.1667, 0.1649], ["Si", 0.3333, 0.5, 0.1649], ["Si", 0.5, 0.8333, 0.1649], ["Si", 0.5, 0.3333, 0.1649], ["Si", 0.6667, 0.6667, 0.1649], ["Si", 0.8333, 0.0, 0.1649], ["Si", 0.6667, 0.1667, 0.1649], ["Si", 0.8333, 0.5, 0.1649], ["Si", 0.0, 0.8333, 0.1649], ["Si", 0.0, 0.3333, 0.1649], ["C", 1.0, 0.5, 0.1785], ["C", 0.1667, 0.8333, 0.1785], ["C", 0.0, 0.0, 0.1785], ["C", 0.1667, 0.3333, 0.1785], ["C", 0.3333, 0.6667, 0.1785], ["C", 0.3333, 0.1667, 0.1785], ["C", 0.5, 0.5, 0.1785], ["C", 0.6667, 0.8333, 0.1785], ["C", 0.5, 1.0, 0.1785], ["C", 0.6667, 0.3333, 0.1785], ["C", 0.8333, 0.6667, 0.1785], ["C", 0.8333, 0.1667, 0.1785], ["Si", 1.0, 0.5, 0.2199], ["Si", 0.1667, 0.8333, 0.2199], ["Si", 0.0, 0.0, 0.2199], ["Si", 0.1667, 0.3333, 0.2199], ["Si", 0.3333, 0.6667, 0.2199], ["Si", 0.3333, 0.1667, 0.2199], ["Si", 0.5, 0.5, 0.2199], ["Si", 0.6667, 0.8333, 0.2199], ["Si", 0.5, 1.0, 0.2199], ["Si", 0.6667, 0.3333, 0.2199], ["Si", 0.8333, 0.6667, 0.2199], ["Si", 0.8333, 0.1667, 0.2199], ["C", 0.1667, 0.6667, 0.2336], ["C", 0.3333, 0.0, 0.2336], ["C", 0.1667, 0.1667, 0.2336], ["C", 0.3333, 0.5, 0.2336], ["C", 0.5, 0.8333, 0.2336], ["C", 0.5, 0.3333, 0.2336], ["C", 0.6667, 0.6667, 0.2336], ["C", 0.8333, 0.0, 0.2336], ["C", 0.6667, 0.1667, 0.2336], ["C", 0.8333, 0.5, 0.2336], ["C", 0.0, 0.8333, 0.2336], ["C", 0.0, 0.3333, 0.2336], ["H", 0.1667, 0.6667, 0.257], ["H", 0.3333, 0.0, 0.257], ["H", 0.1667, 0.1667, 0.257], ["H", 0.3333, 0.5, 0.257], ["H", 0.5, 0.8333, 0.257], ["H", 0.5, 0.3333, 0.257], ["H", 0.6667, 0.6667, 0.257], ["H", 0.8333, 0.0, 0.257], ["H", 0.6667, 0.1667, 0.257], ["H", 0.8333, 0.5, 0.257], ["H", 0.0, 0.8333, 0.257], ["H", 0.0, 0.3333, 0.257], ["O", 0.5132, 0.7142, 0.8552], ["O", 0.5319, 0.5672, 0.9003], ["O", 0.8524, 0.9481, 0.7245], ["O", 0.2694, 0.927, 0.6798], ["Nd", 0.2665, 0.3682, 0.7423], ["O", 0.7993, 0.8231, 0.8759], ["Al", 0.258, 0.7742, 0.6624], ["Al", 0.1622, 0.981, 0.6556], ["O", 0.7964, 0.294, 0.6793], ["O", 0.4253, 0.2894, 0.8788], ["O", 0.5058, 0.8285, 0.9153], ["O", 0.8541, 0.1657, 0.6327], ["O", 0.5517, 0.1875, 0.9153], ["O", 0.7594, 0.7783, 0.8126], ["Al", 0.6304, 0.4442, 0.7588], ["O", 0.747, 0.0985, 0.912], ["Al", 0.2642, 0.6117, 0.7048], ["Al", 0.5761, 0.8338, 0.6931], ["O", 0.6758, 0.324, 0.6356], ["O", 0.8366, 0.5337, 0.6928], ["O", 0.9981, 0.8359, 0.9144], ["O", 0.9759, 0.1467, 0.6835], ["O", 0.4582, 0.9323, 0.7487], ["Al", 0.9929, 0.9194, 0.8815], ["Nd", 0.8219, 0.3429, 0.928], ["O", 0.4517, 0.3807, 0.7694], ["O", 0.3518, 0.8538, 0.8336], ["Al", 0.4477, 0.1344, 0.8841], ["Al", 0.0174, 0.0192, 0.7017], ["Nd", 0.8821, 0.34, 0.7809], ["O", 0.5674, 0.7721, 0.7309], ["O", 0.2731, 0.4648, 0.6894], ["O", 0.1284, 0.6458, 0.6918], ["Al", 0.3142, 0.4892, 0.6518], ["O", 0.9711, 0.8685, 0.6767], ["O", 0.6551, 0.321, 0.9654], ["Al", 0.0091, 0.1715, 0.6464], ["O", 0.9942, 0.499, 0.9613], ["O", 0.7111, 0.8327, 0.6342], ["Al", 0.1519, 0.9814, 0.7528], ["Nd", 0.4998, 0.3164, 0.819], ["O", 0.505, 0.0085, 0.9631], ["O", 0.0466, 0.1038, 0.8839], ["O", 0.8006, 0.0537, 0.7766], ["O", 0.1708, 0.839, 0.9644], ["O", 0.6683, 0.9978, 0.829], ["O", 0.2874, 0.6046, 0.742], ["Al", 0.6064, 0.1519, 0.6613], ["O", 0.7216, 0.453, 0.7914], ["O", 0.3261, 0.6596, 0.9644], ["O", 0.6733, 0.8509, 0.9622], ["O", 0.5197, 0.1273, 0.7935], ["Al", 0.65, 0.9851, 0.9415], ["O", 0.093, 0.1025, 0.7391], ["Al", 0.0282, 0.8609, 0.9515], ["O", 0.0592, 0.2944, 0.7659], ["Al", 0.218, 0.846, 0.8591], ["Al", 0.5896, 0.4528, 0.8851], ["O", 0.0919, 0.9063, 0.8499], ["O", 0.9864, 0.3499, 0.8669], ["O", 0.4681, 0.5023, 0.6352], ["Al", 0.3456, 0.0887, 0.6992], ["O", 0.9484, 0.0542, 0.8266], ["O", 0.3004, 0.1264, 0.6337], ["O", 0.8689, 0.6964, 0.9652], ["Al", 0.8319, 0.4675, 0.6558], ["O", 0.1321, 0.6705, 0.8736], ["Nd", 0.7301, 0.6987, 0.9277], ["O", 0.9814, 0.4971, 0.6345], ["O", 0.1062, 0.9508, 0.7899], ["O", 0.2902, 0.5477, 0.9107], ["O", 0.4931, 0.5223, 0.9623], ["O", 0.6788, 0.7385, 0.6875], ["O", 0.9265, 0.502, 0.7417], ["O", 0.0461, 0.8023, 0.7388], ["O", 0.3446, 0.1621, 0.9644], ["O", 0.1988, 0.111, 0.6874], ["Al", 0.5181, 0.0209, 0.8237], ["O", 0.1877, 0.3523, 0.9632], ["Al", 0.4966, 0.1047, 0.7549], ["Nd", 0.2168, 0.3262, 0.8685], ["O", 0.1619, 0.8229, 0.6339], ["Al", 0.6807, 0.7099, 0.8472], ["Al", 0.7984, 0.7702, 0.6581], ["O", 0.9933, 0.5384, 0.8151], ["Al", 0.8211, 0.152, 0.6932], ["O", 0.2988, 0.6421, 0.6354], ["Al", 0.4977, 0.1705, 0.9505], ["Al", 0.4409, 0.7672, 0.7569], ["Al", 0.3848, 0.6999, 0.8273], ["Al", 0.7229, 0.7596, 0.7259], ["O", 0.5074, 0.0152, 0.6349], ["O", 0.0196, 0.021, 0.6324], ["O", 0.253, 0.2124, 0.8285], ["Al", 0.9954, 0.6498, 0.7152], ["O", 0.6416, 0.2924, 0.7425], ["O", 0.3082, 0.9541, 0.8897], ["Nd", 0.8339, 0.1019, 0.8685], ["O", 0.2408, 0.532, 0.8393], ["O", 0.6339, 0.5262, 0.8492], ["O", 0.4566, 0.7323, 0.7931], ["Nd", 0.2528, 0.7546, 0.9242], ["Al", 0.1039, 0.0409, 0.8221], ["Al", 0.0717, 0.5204, 0.8483], ["O", 0.6537, 0.015, 0.6828], ["O", 0.3958, 0.7575, 0.6839], ["Al", 0.4599, 0.6778, 0.8929], ["O", 0.3326, 0.0874, 0.739], ["O", 0.8475, 0.218, 0.7288], ["Al", 0.928, 0.1173, 0.7491], ["O", 0.7319, 0.6267, 0.7467], ["O", 0.0057, 0.9972, 0.9652], ["O", 0.5203, 0.1933, 0.6886], ["O", 0.7362, 0.4941, 0.9077], ["O", 0.5327, 0.1464, 0.8505], ["Al", 0.3278, 0.508, 0.9476], ["Nd", 0.9127, 0.6868, 0.7883], ["Al", 0.7918, 0.3644, 0.7161], ["O", 0.7974, 0.1507, 0.9643], ["O", 0.817, 0.6368, 0.6363], ["O", 0.1647, 0.3321, 0.6332], ["Al", 0.7826, 0.9565, 0.8074]]}, "definitions": "The barrier for holes is the channel's valence edge less the insulator's, and that for electrons is the insulator's conduction edge less the channel's. By our own rule, the glass's valence edge passes over one filled level for every 20 anions, which in oxides usually puts it 0.2 to 0.7 eV under the highest, and with nitrogen can put it further. Its conduction edge passes over up to as many empty levels that are spread over fewer than ten atoms.", "run_times": ["r²SCAN and HSE06 on the channel's crystal in our DFT code (8 atoms): 8 s on 16 vCPUs (Intel Xeon).", "melt, quench and vibrations of the glass with PET-MAD, 6 runs (115 atoms): 941 to 2,839 s each on 4 vCPUs (AMD EPYC, Intel Xeon).", "r²SCAN relaxation of the glass in our DFT code, 6 runs (115 atoms): 229 to 498 s each on 16 vCPUs (AMD EPYC, Intel Xeon).", "levels of the glass in our DFT code, once with HSE06 and twice with dielectric-dependent PBE0, 6 runs (115 atoms): 176 to 435 s each on 16 vCPUs (AMD EPYC, Intel Xeon).", "melt and quench of the insulator on the channel with PET-MAD, 10 runs (290 atoms): 1,314 to 1,888 s each on 16 vCPUs (AMD EPYC).", "r²SCAN relaxation of the stack in our DFT code, 10 runs (386 atoms): 191 to 521 s each on 16 vCPUs (AMD EPYC)."]}